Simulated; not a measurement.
{"formula": "Ag6ThBr12", "space_group": "R-3", "property": "plasma frequency and Fermi velocity", "method": {"name": "r²SCAN+rVV10", "program": "The DFT code and BoltzTraP2 26.3.1", "known_error": "In our tests on 28 metals, its plasma frequencies missed the measured ones by 13% in the median and were mostly too high, most of all in the magnets Fe and FeSn, at 1.7 and 2.6 times the measured."}, "notes": ["BoltzTraP2 interpolated the bands from 4072 irreducible k-points. The sums over the Fermi surface are at 300 K, without spin–orbit coupling. The plasma frequency is Drude's, unscreened. All electrons are taken to have one mean free path λ, which isn't calculated. Correlations that make electrons heavier are left out."], "caution": "Some of these results are doubtful; see the notes after them.", "values": {"plasma_frequency_eV": 0.63, "rms_fermi_velocity_1e5_m_per_s": 1.49, "resistivity_times_mean_free_path_1e-16_ohm_m2": 197, "lowest_plasma_frequency_eV": 0.11, "highest_plasma_frequency_eV": 0.77, "resistivity_times_mean_free_path_along_best_axis_1e-16_ohm_m2": 134, "resistivity_times_mean_free_path_along_worst_axis_1e-16_ohm_m2": null}, "structure": {"cell": {"a": 12.008, "c": 13.15}, "sites": [["Ag", "18f", 0.0037, 0.2491, 0.6337], ["Th", "3a", 0, 0, 0], ["Br", "18f", 0.0027, 0.187, 0.3767], ["Br", "18f", -0.0001, 0.1891, 0.8712]], "relaxed_in": "r²SCAN+rVV10", "starting_structure": "a calculated one from the Alexandria database"}, "ground_state": {"method": "r²SCAN+rVV10", "program": "dft", "energy_above_hull_meV_per_atom": 62, "magnetic_order": "none"}, "notes_on_the_results": {"notes": ["The plasma frequency is 0.77 eV in the ab plane and 0.11 along c, with a root mean square of 0.63. On their own k-mesh, these sums have 0.20 states per eV and atom at the Fermi level.", "The resistivity times λ is 134 × 10⁻¹⁶ Ω m² in the ab plane and 3600 along c, with a harmonic mean of 197. A product of over 999 isn't given as a value, since it is only rough, and the k-mesh's noise can make it far too low.", "A plasma frequency under 0.2 eV may be mostly the k-mesh's noise.", "The remaining notes are on the crystal's structure and ground state.", "The crystal's relaxation moved far from the starting structure.", "The crystal's strongest bonds, judged by their lengths, formed layers before its relaxation, and now form a three-dimensional network.", "The ground state's Fermi level lies about 0.2 eV below a gap of about 2.4 eV, with 2 holes between them for every 19 atoms.", "By the formula's charges, there are holes on its Ag or its anions, which r²SCAN+rVV10 may spread too far. So the real crystal may have moments or a gap, as most other salts with such holes do in our calculations."]}, "run_times": {"this_property": ["r²SCAN+rVV10 single point with band energies, 19 runs (19 atoms, 81 k-points): from 10 s (bands at 78 k-points) to 2.4 min (bands at 582 k-points) on 16 vCPUs, summing to 22 min.", "BoltzTraP2, band interpolation and Boltzmann transport, 5 runs (19 atoms, 4 bands): from 2 s (32 irreducible k-points) to 9 s (1,476 irreducible k-points) on 4 vCPUs (AMD EPYC), summing to 18 s.", "BoltzTraP2, band interpolation and Boltzmann transport (19 atoms, 4 bands, 4,072 irreducible k-points): 42 s on 32 vCPUs (AMD EPYC).", "Together these used 6.3 vCPU-hours."]}}